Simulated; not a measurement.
{"property": "capture of carriers at a defect's level", "host": "β-Ga₂O₃", "formula": "Ga2O3", "space_group": "C2/m", "defect": "Be on a site of Ga next to Zr on a site of Ga", "symbol": "Be_Ga–Zr_Ga", "level": "(+1/0)", "lies_on": "site 1 of Ga's 2 kinds (4 O at a mean 1.84 Å in the crystal) and site 2 of Ga's 2 kinds (6 O at a mean 2.00 Å in the crystal)", "series": ["Capture at the levels of Be_Ga–Zr_Ga in β-Ga₂O₃", "Capture at the (+1/0) level of Be_Ga in β-Ga₂O₃, alone and with a neighbouring defect", "Capture at the (+1/0) level of Zr_Ga in β-Ga₂O₃, alone and with a neighbouring defect"], "method": "Every value is calculated by DFT, and not measured, in our plane-wave PAW DFT code. Each is under its method's name: the screened hybrid HSE06; DD-r²SCAN, which is r²SCAN with a share of 1/ε∞ = 0.265 of unscreened exact exchange; the middle-range hybrid HISS; or plain r²SCAN, whose gap is too narrow. The cell has 170 sites, on r²SCAN's lattice, with one mean-value k-point and smooth cutoffs centred on 510 eV (HSE06 and HISS) and 540 eV (DD-r²SCAN and r²SCAN). Each charge's start came from a search of many sites, shapes and spins in r²SCAN and HSE06, on an earlier build. HSE06 relaxed those starts. To find two states that a downhill path joins, one charge's structure is then given the other charge and relaxed. Each method relaxed both states at those spins, and followed each along the line through the minima, with closed shells kept unpolarised. Lower electronic states were searched for at both minima's structures, and not at the other points. The points take a looser SCF tolerance than the default, which moved a test's energy by under 0.2 meV. Where the carrier leaves its orbital on the defect, the difference of the two curves is extended as a straight line. Levels have Kumagai and Oba's correction (Phys. Rev. B 89, 195205), and count from that method's own band edges. The ions beyond the cell are added, as a second vibration that a point charge displaces, to the relaxation energies, Huang–Rhys factors, light, barriers and cross-sections. Cross-sections follow Alkauskas, Yan and Van de Walle (Phys. Rev. B 90, 075202), on each method's anharmonic curves. All take HSE06's electron–phonon coupling with the bands within 26 meV of the edge, uncorrected for the cell's charge, and a point charge's Sommerfeld factor at HSE06's harmonic mean mass. That analysis is by our own code. There is no spin–orbit coupling, dispersion term, vibrational entropy or narrowing of the gap by vibrations.", "lab_check": {"result": "This kind missed most of the marks that were set before it was compared with measurements. Only its levels passed. The figures are HSE06's, mostly for Si, Ge and GaN, and no gate oxide or silicon nitride was checked.", "levels": "Passed in HSE06 and DD-r²SCAN, and missed in the other two. 55 of 57 were found, and missed by 0.13 eV on average (10% of the gap), and by up to 0.67. DD-r²SCAN's missed by 0.13, HISS's by 0.18 and r²SCAN's by 0.28. Differences within a host missed by 0.14 eV, which is 90% of their mean size, though those over 0.2 eV had the right sign in 93% of pairs. The only three in oxides (Ga₂O₃ and ZnO) were all about 0.4 eV too shallow (34 to 71% of their depth). HSE06's gaps of GaN and AlN are 8% too narrow, and the other hybrids' 5 to 16% too wide. Oxides' gaps may be further off.", "relaxation_energies": "Missed. 20 were too large by 0.17 eV on average (53% of the measured mean), as an offset and not a factor, and the other hybrids' were larger still. In GaN about 0.07 eV of that comes from how the measured ones are defined. Changes within a host were good to 28%, and those over 0.1 eV had the right sign in 96% of pairs. Ten phonon energies were 37% too low, largely as they leave out the ions beyond the cell.", "light": "Missed. All 16 energies were too low, by 0.45 eV on average (17%; DD-r²SCAN's missed by 12% and HISS's by 11%) and by up to 1.3 in ZnO, though changes over 0.2 eV within a host all had the right sign. Ten widths in GaN were within 11% on average, but their order was unreliable.", "cross_sections": "Missed badly. 30 of 44 got a value. The 16 that release under three times their relaxation energy were off by a median factor of 10, and by up to 10⁵. The other 14 were off by a median factor of about 6,000, and by up to 10¹⁰ or more, nearly all too low, as were all 7 at attractive centres.", "barriers": "Missed. The cross-sections' own had a value for only 11, which missed by 0.02 eV on average, or as much as their size. Of the 16 classical barriers on the curves, 8 were under 0.1 eV, and the rest were 0.12 to 2.3 eV. So a high barrier or a small cross-section here doesn't show that the real capture is slow."}, "known_error": "A random sample, of 69 levels of 25 defects, was repeated in HSE06 in a cell about twice as large, at one k-point. In gaps over 2 eV the levels moved by 0.3% of the gap on average, the relaxation energies by 1.5% of their mean and the barriers by 5% of theirs. In narrower gaps those were 1.3%, 7% and 27%, the last mostly in a few cases. Cross-sections typically moved under twofold, but at worst by over 10⁵ (in Ge). By the later, fuller set of those repeats, about one in nine distances between the minima, and one in seven Huang–Rhys factors, moved by 10% or more. Searching 26 crossings in all coordinates changed their barriers by about 20% of their mean, and lowered 5 by over 0.1 eV. In a small cell, VASP's HSE06 repeated 172 sums of the two relaxation energies to 0.3% of their mean in the wider gaps, and to 0.5% in the narrower. In one more it ended in another electronic state, and was 55% higher. A barrier that rests on an extended curve is rough. Searching 61 defects again, with three times the random moves, found a lower state at 7 of their 183 stable charges (4%).", "definitions": "Q is the mass-weighted distance along the straight line from the higher charge's minimum (x = 0) to the lower's (x = 1). A charge's relaxation energy is its energy at the other's structure above its own minimum. Its phonon energy is from the cell's curvature along Q about that minimum, and its Huang–Rhys factor counts the phonons in its relaxation. A barrier on the curves is the least classical energy at which the two states meet, with the carrier at its band's edge. Tunnelling or a crossing off the line can make a real activation energy far lower, and a repulsive centre's field adds to it. Marcus's is (released − λ)²/4λ, for the mean relaxation energy λ, where the two are within twofold. A capture is inverted if it releases more than the final charge's relaxation energy. Light's energies are vertical ones, between the level and that band's edge. They're given where they lie in the gap and both charges keep the carrier on the defect, and don't show that it glows. A width is at half height, for a Gaussian. It takes one vibration along the line for all those in the cell, and so is narrower than they would give wherever soft and stiff ones both take part. A cross-section is for direct capture by many phonons alone, into one final structure, and is the coefficient over √(3kT/m), with the density-of-states mass. It leaves out capture through excited or hydrogen-like states, other vibrations, Auger capture and light, so a real one can be far larger. The carrier is taken to be in its band, though many oxides trap holes by themselves. A host's atom between the sites, with an empty site beside it, has sometimes just swung aside by about 1 Å, with its bonds whole. A small v is a vacancy.", "notes_with_values_in_HSE06_unless_they_name_another_method": ["In this host HSE06 traps a hole with no defect, about 0.24 eV from its band's edge. So a defect binds one only by as much as its level is deeper than that.", "Some of these results are doubtful; see the notes after them."], "band_gap_eV": {"HSE06": 4.21, "DD-r²SCAN": 5.54, "HISS": 5.39, "r²SCAN": 3.02}, "level_above_valence_band_eV": {"HSE06": 0.67, "DD-r²SCAN": 1.45, "HISS": 1.26, "r²SCAN": -0.01}, "distance_between_the_minima_u½Å": {"HSE06": 2.46, "DD-r²SCAN": 2.59, "HISS": 2.67, "r²SCAN": 1.99}, "longest_move_of_an_atom_Å": {"HSE06": 0.25, "DD-r²SCAN": 0.2, "HISS": 0.19, "r²SCAN": 0.22}, "part_of_each_relaxation_energy_from_ions_beyond_the_cell_eV": 0.3, "states": [{"charge": 1, "net_spin_μB": 1, "structure_in_HSE06": "One Be lies on a 4-fold site of Ga, with 4 O at 1.64 to 1.75 Å. One Zr lies on a 6-fold site of Ga, with 6 O at 1.99 to 2.29 Å. Those two atoms are 3.14 Å apart.", "relaxation_is_a_rough_one_from_an_extended_curve_in": "HSE06 and r²SCAN", "relaxation_energy_eV": {"HSE06": 1.1, "DD-r²SCAN": 1.33, "HISS": 1.43, "r²SCAN": 0.85}, "phonon_energy_meV": {"HSE06": 36, "DD-r²SCAN": 36, "HISS": 36, "r²SCAN": 28}, "Huang_Rhys_factor": {"HSE06": 26.0, "DD-r²SCAN": 32.0, "HISS": 35.0, "r²SCAN": 23.0}}, {"charge": 0, "net_spin_μB": 0, "structure_in_HSE06": "One Be lies on a 4-fold site of Ga, with 4 O at 1.62 to 1.74 Å. One Zr lies on a 6-fold site of Ga, with 6 O at 1.96 to 2.29 Å. Those two atoms are 3.19 Å apart.", "relaxation_energy_eV": {"HSE06": 1.45, "DD-r²SCAN": 1.57, "HISS": 1.64, "r²SCAN": 1.08}, "phonon_energy_meV": {"HSE06": 41, "DD-r²SCAN": 42, "HISS": 42, "r²SCAN": 41}, "Huang_Rhys_factor": {"HSE06": 32.0, "DD-r²SCAN": 34.0, "HISS": 35.0, "r²SCAN": 23.0}}], "electron_capture": {"reaction": "Be_Ga–Zr_Ga(+1) + e⁻ → Be_Ga–Zr_Ga(0)", "centre": "attractive", "energy_released_eV": {"HSE06": 3.53, "DD-r²SCAN": 4.09, "HISS": 4.13, "r²SCAN": 3.03}, "Marcus's_barrier_eV": {"HSE06": 1.0, "DD-r²SCAN": 1.2, "HISS": 1.1, "r²SCAN": 1.1}, "emitted_light_eV": {"HSE06": 2.09, "DD-r²SCAN": 2.52, "HISS": 2.49, "r²SCAN": 1.95}, "its_width_at_0_K_eV": {"HSE06": 0.64, "DD-r²SCAN": 0.64, "HISS": 0.65, "r²SCAN": 0.62}, "absorbed_light_that_frees_the_carrier_eV": {"DD-r²SCAN": 5.42}, "doubts_on_the_cross_section": "An attractive centre often captures much faster through its hydrogen-like states.", "direct_multiphonon_cross_section_at_300_K_cm²": {"HSE06": 1.9e-22, "DD-r²SCAN": "under 1e-24", "HISS": "under 1e-24", "r²SCAN": 1.1e-21}, "in_HSE06": {"coupling_eV_per_u½Å": 0.012, "coupling_taken_at": "Be_Ga–Zr_Ga(+1)", "Sommerfeld_factor_at_300_K": 7.7, "coefficient_at_300_K_cm³_per_s": 4.3e-15, "cross_section_cm²": {"150 K": 9.7e-24, "450 K": 3.1e-21}, "its_activation_energy_near_300_K_eV": 0.16}}, "hole_capture": {"reaction": "Be_Ga–Zr_Ga(0) + h⁺ → Be_Ga–Zr_Ga(+1)", "centre": "neutral", "energy_released_eV": {"HSE06": 0.67, "DD-r²SCAN": 1.45, "HISS": 1.26, "r²SCAN": -0.01}, "barrier_rests_on_an_extended_curve_in": "HSE06, DD-r²SCAN and r²SCAN", "barrier_on_the_curves_eV": {"HSE06": 0.05, "DD-r²SCAN": 0.0, "HISS": 0.01}, "Marcus's_barrier_eV": {"HSE06": 0.07, "DD-r²SCAN": 0.0, "HISS": 0.01, "r²SCAN": 0.25}, "emitted_light_eV": {"DD-r²SCAN": 0.12}, "absorbed_light_that_frees_the_carrier_eV": {"HSE06": 2.12, "DD-r²SCAN": 3.02, "HISS": 2.9, "r²SCAN": 1.07}, "doubts_on_the_cross_section": "A value over 1.1e-14 cm² passes what s-wave scattering allows at 300 K, so it only shows that the capture is very fast.", "direct_multiphonon_cross_section_at_300_K_cm²": {"HSE06": 2.9e-15, "DD-r²SCAN": 1.8e-14, "HISS": 1.5e-14, "r²SCAN": 1.9e-18}, "its_range_among_the_hybrids_in_decades": 0.8, "in_HSE06": {"coupling_eV_per_u½Å": 0.026, "coupling_taken_at": "Be_Ga–Zr_Ga(+1)", "Sommerfeld_factor_at_300_K": 1.0, "coefficient_at_300_K_cm³_per_s": 1.8e-08, "cross_section_cm²": {"150 K": 3.1e-15, "450 K": 3e-15}, "its_activation_energy_near_300_K_eV": 0.0}}, "agreement_between_methods": {"the_level_lies": {"in the gap's lower half": "HSE06, DD-r²SCAN and HISS", "outside the gap": "r²SCAN"}, "the_lower_barrier_on_the_curves_is": {"the hole's": "HSE06, DD-r²SCAN, HISS and r²SCAN"}, "the_electron's_capture_is": {"inverted": "HSE06, DD-r²SCAN, HISS and r²SCAN"}, "the_hole's_capture_is": {"not inverted": "HSE06, HISS and r²SCAN", "inverted": "DD-r²SCAN"}, "range_of_λ_among_the_hybrids_as_percent_of_its_mean": 18}, "atoms_in_HSE06": {"orbital_that_takes_the_carrier": "By Löwdin's projections at x = 0.5 and one k-point, which can make like atoms differ, it has 64% on O4 (mostly p) and 17% on O10 (mostly p), and 3% on the half of the atoms that is furthest from the defect.", "bonds_and_near_distances_that_change_most_Å_from_+1_to_0": ["O4–O10 2.45 → 2.80", "O4–Ga2 2.116 → 1.917", "O4–Be1 1.752 → 1.625", "Ga1–O4 1.928 → 1.824", "Ga2–O11 1.954 → 2.050", "O2–Be1 1.658 → 1.735", "O3–Be1 1.686 → 1.744"], "columns": "atom | place at x = 0, in Å from the defect's middle | move to x = 1, in Å | moments at x = 0 and 1, in μB | Bader charges likewise", "nearest_atoms": ["Be1 | 0.03 -0.69 1.41 | 0.11 -0.11 -0.01 | 0.01 0.00 | 1.76 1.76", "Zr1 | -0.03 0.69 -1.41 | 0.00 0.00 -0.01 | 0.00 0.00 | 2.73 2.71", "O1 | 0.98 0.63 1.52 | 0.03 -0.01 -0.02 | 0.00 0.00 | -1.45 -1.44", "O2 | -1.19 -0.74 2.52 | 0.02 -0.02 0.01 | 0.00 0.00 | -1.46 -1.44", "O3 | -0.30 -0.89 -0.24 | -0.03 0.01 -0.05 | 0.03 0.00 | -1.42 -1.40", "O4 | 0.97 -2.15 1.70 | 0.07 0.00 -0.09 | 0.73 0.00 | -0.91 -1.44", "O5 | -0.36 2.39 -0.38 | 0.00 0.00 0.00 | 0.00 0.00 | -1.34 -1.34", "O6 | 2.00 0.75 -1.29 | 0.00 0.00 -0.01 | 0.00 0.00 | -1.35 -1.35", "O7 | -1.97 0.74 -2.28 | -0.01 0.02 -0.01 | 0.00 0.00 | -1.37 -1.37", "O8 | 0.14 -0.79 -3.01 | -0.01 0.01 -0.02 | 0.00 0.00 | -1.37 -1.37", "O9 | 0.14 2.30 -3.03 | -0.01 0.01 -0.01 | 0.00 0.00 | -1.37 -1.37", "Ga1 | 0.04 -3.79 1.30 | 0.08 0.09 0.01 | 0.01 0.00 | 1.99 1.98", "O10 | 0.56 -2.28 4.11 | -0.05 -0.01 0.24 | 0.17 0.00 | -1.24 -1.34", "Ga2 | 3.07 -2.27 1.95 | -0.14 0.01 -0.04 | 0.00 0.00 | 2.04 2.04", "O11 | 4.91 -2.28 2.60 | -0.06 0.00 0.00 | 0.00 0.00 | -1.35 -1.34"]}, "curves_in_HSE06": {"columns": "x | Q in u½Å | the cell's energy in eV above its own minimum, of Be_Ga–Zr_Ga(+1) | of Be_Ga–Zr_Ga(0). Brackets mark a point that the curve leaves out, as one charge's electrons are changing their state there or before it, and a dash one that wasn't obtained.", "points": ["-1.59 | -3.91 | 2.618 | (7.114)", "-1.19 | -2.92 | 1.413 | 5.306", "-0.79 | -1.95 | 0.610 | 3.615", "-0.40 | -0.98 | 0.150 | 2.218", "0.00 | 0.00 | 0.000 | 1.149", "0.25 | 0.61 | 0.056 | 0.653", "0.50 | 1.23 | 0.217 | 0.294", "0.75 | 1.84 | 0.460 | 0.075", "1.00 | 2.46 | (0.704) | 0.000", "1.34 | 3.30 | (0.919) | 0.148", "1.69 | 4.15 | – | 0.614", "2.03 | 4.98 | – | 1.418", "2.37 | 5.82 | – | 2.623"]}, "host_crystal": {"primitive_cell_Å": ["0.0000 3.0398 0.0000", "-1.3888 0.0000 5.6410", "6.1283 -1.5199 0.0022"], "supercell_matrix": [[-2, -2, -1], [-4, 1, 0], [1, -1, -2]], "nearest_image_Å": 12.6, "means_over_directions_in_r²SCAN": {"optical_permittivity": 3.78, "static_permittivity": 11.0, "mean_longitudinal_optical_phonon_meV": 80}, "masses_of_one_band_and_valley_in_HSE06": {"electron": {"density_of_states": 0.27, "harmonic_mean": 0.27}, "hole": {"density_of_states": 3.7, "harmonic_mean": 3.6}}}, "notes_on_the_results": {"notes_with_values_in_HSE06_unless_they_name_another_method": ["When the lowest Be_Ga–Zr_Ga(+1) was given an electron, it relaxed to a state 0.18 eV above the lowest Be_Ga–Zr_Ga(0).", "In r²SCAN the level lies outside the gap, so one of the two charges would give up its carrier to a band."]}, "run_times": ["HSE06 relaxation and search for lower electronic states in our DFT code, 4 runs (170 atoms): 26 to 40 s each on one H100.", "HSE06 in our DFT code: both charges' relaxations, the points of both curves, and the searches for lower electronic states (170 atoms): 195 s on one H100.", "HSE06 relaxation of the perfect supercell, and band edges in the primitive cell, in our DFT code (170 atoms): 19 s on one H200.", "HSE06 electron–phonon couplings with the band edges in our DFT code (170 atoms): 158 s on one H100.", "DD-r²SCAN in our DFT code: both charges' relaxations, the points of both curves, and the searches for lower electronic states (170 atoms): 259 s on one H100.", "DD-r²SCAN relaxation of the perfect supercell, and band edges in the primitive cell, in our DFT code (170 atoms): 17 s on one H200.", "HISS in our DFT code: both charges' relaxations, the points of both curves, and the searches for lower electronic states (170 atoms): 270 s on one H100.", "HISS relaxation of the perfect supercell, and band edges in the primitive cell, in our DFT code (170 atoms): 51 s on one H200.", "r²SCAN in our DFT code: both charges' relaxations, the points of both curves, and the searches for lower electronic states (170 atoms): 851 s on 32 vCPUs (Intel Xeon 6975P-C).", "r²SCAN relaxation of the perfect supercell, and band edges in the primitive cell, in our DFT code (170 atoms): 20 s on 32 vCPUs (AMD EPYC)."]}